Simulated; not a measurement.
{"formula": "GeAs2O4", "space_group": "P2_1/c", "property": "point defect", "of": {"defect": "interstitial Ge"}, "method": {"name": "r²SCAN supercell at one k-point, searched from several starting structures in PBEsol, corrected for its size, and set against HSE06's band edges", "program": "VASP 6.6.1, with our DFT code for the band edges and the permittivity, and pydefect 0.10.1 for the correction"}, "notes": ["Charges from +4 to −4 were calculated, in a supercell of 84 atoms whose images lie 10.5 Å apart. There, at one mean-value k-point, away from Γ, VASP relaxed 29 defect structures with PBEsol, and then, with r²SCAN, the best at each charge that the defect held. A relaxation stops, often at its first step in the second functional, once it is predicted to gain under 4 meV more in the first or 8 meV in the second, and that gain is counted. One that runs out of steps may have up to 50 meV left. The size correction (after Kumagai and Oba) uses a static permittivity of 7.8 to 16.6 by axis.", "Each charge's spin was chosen at a k-point that splits degenerate levels, and in PBEsol unless another came close there, so a higher one may be the true one. Only its likeliest places were calculated, so a lower one may have been missed. Only the nearest neighbours are listed, so longer bonds may be left out.", "The remaining notes are on the crystal's structure and ground state.", "The gap in r²SCAN is typically 20 to 30% too narrow, by our tests."], "caution": "Some of these results are doubtful; see the notes after them.", "structure": {"cell": {"a": 6.948, "b": 11.802, "c": 5.835, "beta": 110.27}, "sites": [["Ge", "4e", 0.0034, 0.1766, 0.4376], ["As", "4e", 0.2713, 0.5867, 0.7144], ["As", "4e", 0.3775, 0.1403, -0.0005], ["O", "4e", 0.1661, 0.703, 0.5212], ["O", "4e", 0.1737, 0.2269, 0.8097], ["O", "4e", 0.2173, 0.0172, 0.972], ["O", "4e", 0.4613, 0.1056, 0.7471]], "relaxed_in": "r²SCAN", "starting_structure": "a guess, made by putting other elements into another crystal's structure, and relaxing or resizing it with learned potentials"}, "values": {"stable_charges": null, "transition_levels": null, "formation_energy_with_fermi_level_at_valence_band_top_eV": null, "formation_energy_with_fermi_level_in_mid_gap_eV": null}, "ground_state": {"method": "r²SCAN", "program": "our DFT code", "energy_above_hull_meV_per_atom": 147, "magnetic_order": "none"}, "notes_on_the_results": {"notes": ["The band edges are HSE06's, by our DFT code, 4.0 eV apart. Aligned by the mean electrostatic potential, HSE06's valence-band top lies 0.36 eV below r²SCAN's, and its conduction-band bottom 0.37 eV above r²SCAN's, whose gap is 3.25 eV with the supercell's settings. Unless it is said below, a deep level stays put while those edges move, so its depth changes by that edge's shift.", "The defect's levels aren't settled, since at a charge of −4 the whole cell rearranged. Started from the same rearrangement, the perfect supercell gains nothing that matters in PBEsol, so the rearrangement is the defect's own, and reaches too far for this cell.", "The study goes on without counting those runs of the defect, so none of the numbers below is settled. That leaves no calculated state at a charge of −4, though one there may be stable. It may lie far lower, so any formation energy below may be far too high, and any charge beyond those that were calculated is a guess. As the Fermi level rises through the gap, the defect's charge goes from +4 to +2, then 0, then −2, then −3. (+4/+2) lies 0.39 eV above the valence-band top and 3.59 eV below the conduction-band bottom. It takes more than one electron at once, but there the charge +3 lies 0.04 eV higher, so near that a negative U isn't shown. (+2/0) lies 1.54 eV above the valence-band top and 2.44 eV below the conduction-band bottom. It takes more than one electron at once (negative U), and there the charge +1 lies 0.29 eV higher. (0/−2) lies 2.24 eV above the valence-band top and 1.74 eV below the conduction-band bottom. It takes more than one electron at once, but there the charge −1 lies 0.08 eV higher, so near that a negative U isn't shown. (−2/−3) lies 2.96 eV above the valence-band top and 1.02 eV below the conduction-band bottom.", "At a charge of +2, it has 2 O at 2.04 to 2.45 Å. At a charge of +4, it has 2 O at 2.10 to 2.18 Å and 2 Ge at 2.50 to 2.55 Å. At a charge of 0, it has 2 O at 1.85 to 2.07 Å, and one As atom has moved 1.3 Å away from it. At a charge of −2, it has 1 O at 1.91 Å, and 2 As atoms have moved 0.7 to 0.9 Å off their sites. At a charge of −3, with one unpaired electron and 51% of the atoms' spin on one As, it has 1 O at 1.92 Å, and one As atom has moved 1.1 Å away from it.", "Formation energy, not settled: 3.44 eV with the Fermi level in mid-gap (−0.42 eV at the valence-band top and −1.06 eV at the conduction-band bottom), under the conditions of growth that favour the defect most, with a chemical potential, counted from the element at 0 K, of −1.24 eV for Ge, in equilibrium with elemental As, solid As₂O₃ from the Materials Project and solid GeO₂ from the Materials Project. Where the energy is below zero, the defect would form until it had moved the Fermi level. These energies put the crystal 147 meV per atom above its competing phases of other formulas, so it is taken as level with them, which narrows the chemical potentials' range or fixes them.", "At a charge of +2 the defect can capture an electron from the conduction-band bottom, which frees 2.15 eV. Its luminescence isn't settled, since its levels aren't, so these numbers are only for information. The atoms then move, by 4.8 amu^½ Å in mass-weighted distance, and give 0.84 eV to phonons, so the emission peaks at 1.31 eV. Of that relaxation, 0.24 eV is the correction for the cell's size, mostly for the ions' polarisation beyond it. The motion and its forces are only those within the cell. By the forces that set off that motion, the phonons' mean energy is 42 meV, and so the Huang–Rhys factor is 20. That makes the band 0.44 eV wide at half its height in the cold, and 0.54 eV at 300 K. The two states' parabolas cross 0.52 eV up, which is the classical barrier to capture without light. Any error in HSE06's gap passes into these energies. This capture is at the level (+2/+1), 1.83 eV above the valence-band top and 2.15 eV below the conduction-band bottom. That isn't among the levels above, since the state at a charge of +1 misses being stable by 0.29 eV where it comes nearest. In that state, with one unpaired electron and 45% of the atoms' spin on one Ge, it has 2 O at 2.13 to 2.44 Å and 1 Ge at 2.58 Å.", "At a charge of −4 at least one starting structure didn't settle, or rearranged the whole cell, and is left out.", "These further numbers aren't settled. A state at a charge of −4 isn't counted, since the whole cell rearranged. If it is counted, then by r²SCAN's own states, at +4, +3, +2, +1, 0, −1, −2, −3 and −4, (−3/−4) lies 0.88 eV below the conduction-band bottom."], "on_the_method": {"known_error": "This sort of defect wasn't checked systematically, but donors' levels deeper than 0.1 eV were 0.4 eV from measured ones on average, and anion vacancies' 0.6 eV; formation energies were 0.5 eV off for Schottky and Frenkel pairs, nearly all in halides, and a like calculation of neutral oxygen vacancies was 0.8 eV off."}}, "run_times": {"this_property": ["Our DFT code, r²SCAN single point (28 atoms, 24 k-points): 35 s on 4 vCPUs (Intel Xeon).", "Our DFT code, HSE06 single point with band energies (28 atoms, 12 k-points, bands at 4 k-points): 1.8 min on 16 vCPUs (AMD EPYC).", "Our DFT code, r²SCAN single point with band energies (28 atoms, 48 k-points, bands at 4 k-points): 14 s on 16 vCPUs (Intel Xeon).", "Our DFT code, r²SCAN DFPT Γ-point phonons, permittivity and Born charges with their ground state (28 atoms, 24 k-points, further k-points of its own for the field's response): 50 s on 16 vCPUs (AMD EPYC).", "pydefect, finite-size charge corrections, 34 runs: 2 to 4 s each on 4 vCPUs, summing to 87 s.", "Its runs, timed or not, include those on the perfect crystal, and any on an element, but not those behind its hull of competing phases."]}}